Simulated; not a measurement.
{"property": "core-level binding energies and their shifts (XPS)", "surface": "α-cristobalite SiO₂(101) with 4.9 single silanols per nm²", "species": "What this step leaves on the surface.", "step": "Co-reactant's ligand exchange, on α-cristobalite SiO₂(101) with 4.9 single silanols per nm²: first HfBr₄ binds at O–H and loses Br as HBr; and in this step NH₃ replaces the grafted group's Br with NH₂, releasing HBr", "equation": "O–HfBr₃* + NH₃ → O–HfBr₂(NH₂)* + HBr", "notation": "A star marks what is bound to the surface. The atoms before a grafted atom count the surface's hydrogens that its ligands have taken, and it may be bonded to more.", "molecules": ["HfBr₄, hafnium tetrabromide", "NH₃, ammonia", "HBr, hydrogen bromide"], "structure_from": "r²SCAN+rVV10 in our DFT code relaxed it, after a search with a learned potential. In that functional the step's energy is +0.81 eV, where a negative one is downhill. That doesn't show that the step occurs, and the product may have lower forms.", "series": ["Core levels after a step on α-cristobalite SiO₂(101) with 4.9 single silanols per nm²: first MBr₄ binds at O–H and loses Br as HBr; and in this step NH₃ replaces the grafted group's Br with NH₂, releasing HBr, changing the central atom M", "Core levels after a step on α-cristobalite SiO₂(101) with 4.9 single silanols per nm²: first HfL₄ binds at O–H and loses L as HL; and in this step NH₃ replaces the grafted group's L with NH₂, releasing HL, changing the ligand L", "Core levels after a step on α-cristobalite SiO₂(101) with 4.9 single silanols per nm²: first HfBr₄ binds at O–H and loses Br as HBr; and in this step HY replaces the grafted group's Br with Y, releasing HBr, changing the molecule HY"], "slab": "The slab was cut from the bulk crystal, with two sheets of tetrahedra. Its lowest layers are held at the bulk's places, and their cut bonds are capped with H. Its top was annealed with the learned potential PET-MAD-S 1.6, and r²SCAN+rVV10 then chose among several forms. Here its cell has 64 O, 32 Si, 17 H, Hf, 2 Br and N in all, on 1.63 nm², which makes 0.61 of the added species per nm².", "definition": "A binding energy is the energy that takes one electron out of that atom's core shell, with the other electrons relaxed and the nuclei held, as in the main line of an X-ray photoelectron spectrum (XPS). It counts from the clean face's vacuum level, with the substrate's own lines held where they are on the clean face, as spectra are aligned in practice. A measured spectrum counts from the sample's Fermi level, and so lies several eV lower, so it's the distances between the lines here, the substrate's included, that compare with one. A shift is this line less the other, so that a positive one is a higher binding energy. Its initial-state part is the change in the depth of the shell's Kohn–Sham level without a hole, and its final-state part is the rest, which is negative where the hole is better screened. Satellites, multiplets and vibrations are left out.", "method": "Plane-wave PAW DFT in VASP 6.6.1, in r²SCAN, HSE06 and PBEsol, all on that one structure, with a cutoff of 450 eV, real-space projectors, Gaussian smearing of 0.05 eV, the Γ point, and the Coulomb kernel cut off across the vacuum. The PAW files are O, Si_GW, H, Hf_sv_GW, Br_GW and N_GW. Each energy is the difference of two self-consistent total energies, with and without the hole (ΔSCF). The hole is spherical and has no spin, and the rest of the core is frozen. The runs have no spin. The electron leaves the slab. Our own classical correction turns the thin slab, with a hole in every cell, into a thick solid with one hole. It treats the hole as a charge in a layered dielectric (after Komsa and Pasquarello, Phys. Rev. Lett. 110, 095505, 2013), whose permittivity is the slab's own answer to a field in r²SCAN. With a hole the bands' fillings are held, with few or no empty bands, so VASP's warnings of too few bands and of their order are expected. The energy is minimised until a step gains under 3 meV, or for at most 16 steps (twice, if those still gain over 30), in PBEsol from the ground state's orbitals, and then in each other functional from the last one's. That aims at the state which grows out of the ground state, though where the hole pulls an empty level down, electrons can drift into it. Charges are Bader's, from critic2, and count the hole's own. They're only a rough guide to a shift, since a hole makes its atom's basin swell, and the border between two atoms of one element moves easily. So a species' gain of Bader electrons overstates what the hole draws from the slab, most of all where its atom is bonded to the surface. A bond here is a distance within about 0.4 Å of the sum of two covalent radii.", "scale": "The calculation gives only differences, so each functional is made to match one measured line of each element, which no shift depends on: Hf 4f7/2 at 14.2 eV from the Fermi level in hafnium (as given by the X-Ray Data Booklet), with HSE06 made to match r²SCAN on HfCl4 gas instead; Br 3d5/2 at 77.36 eV in HBr gas (as given by Beach, 1985); N 1s at 405.52 eV in NH3 gas (as given by Jana and Herbert, 2023); O 1s at 539.9 eV in H2O gas (as given by Ozaki et al., 2016); Si 2p3/2 at 107.1 eV in SiH4 gas (our estimate from the 107.3 eV that Ozaki et al., 2016 give for Si 2p, which we take for the doublet's centre). ", "known_errors": "Our lab check was on OH, water and small molecules on oxides, half of them on TiO₂. r²SCAN missed 14 measured shifts between two lines of one element in one sample by 0.30 eV on average, or 11% of their mean size (HSE06 by 0.31 eV and PBEsol by 0.29 eV), and by 1.1 at most, and had the right sign in 14 of the 14 of 0.2 eV or more. It missed 4 distances between lines of unlike elements by 0.34 eV on average, or 0.16% (HSE06 by 0.26 eV and PBEsol by 0.53 eV), and by 0.5 at most. That met our own marks. It had no case like this one, with such a species on this sort of substrate, so these values' errors may be larger. A transition metal's own line in a compound is less sure: r²SCAN missed 6 measured shifts of Ti, Cr, Fe and Co between gases by 0.45 eV on average, or 18% (HSE06 by 0.30 eV). The scale of Hf is set in a metallic crystal, and carries over to other materials less well. On such scales r²SCAN's binding energies of gases were off from measurements by -0.1 to +0.1 eV for Sn, -1.2 to -0.3 eV for Ti, -1.1 to -0.3 eV for Cr, +0.3 to +0.4 eV for Fe and +0.2 to +0.9 eV for Co (at most 0.3%), and no other element was tested. A distance between such a line and another element's has that error too, and shifts between like compounds should be surer. On the molecules by which we chose the PAW files, r²SCAN's shifts differed on average from those of all-electron PySCF, whose whole core relaxes, by 0.04 eV for Hf (2%; 3 molecules; 0.25 eV in the final-state part alone), 0.08 eV for Br (3%; 4 molecules; 0.01 eV in the final-state part alone), 0.04 eV for N (1%; 8 molecules; 0.02 eV in the final-state part alone), 0.03 eV for O (2%; 8 molecules; 0.05 eV in the final-state part alone) and 0.18 eV for Si (7%; 6 molecules; 0.11 eV in the final-state part alone). In tests on a few insulators and semiconductors, a line moved by 0.03 eV on average and 0.16 at most with the holes twice as far apart, at the same coverage (21 holes, in PBEsol); by 0.03 eV on average and 0.10 at most with a thicker slab (9 holes, in PBEsol); by 0.01 eV on average and 0.08 at most with a finer k-mesh (15 holes, in PBEsol); by 0.03 eV on average and 0.13 at most with a cutoff of 600 eV and exact projectors (9 holes, in r²SCAN). Between our thin slabs of one compound, the distance of the substrate's own lines from each other varies by up to about 0.4 eV (0.7 in SrTiO₃). No shift of a surface species from a free molecule was checked against measurements, and such a one also has the error of the face's vacuum level. The lines are for this coverage, and include the field of the species in the other cells. In three PBEsol tests outside metals, a quarter of the coverage moved a line by 0.14 to 0.37 eV, or 14 to 27% of the species' change to the vacuum level. A line also depends on its structure: bonds 0.02 Å shorter moved one molecule's Hf 4f by 0.22 eV.", "substrate": {"about": "Its own lines are of a hole on one atom near the clean slab's middle, which is only 4 Å under its outermost atoms, moved by their initial-state shifts to the mean of that element's atoms there.", "binding_energy_eV": {"Si 2p3/2": {"r²SCAN": 108.64, "HSE06": 108.69, "PBEsol": 108.4}, "O 1s": {"r²SCAN": 537.97, "HSE06": 537.95, "PBEsol": 537.94}}, "electronic_permittivity_in_the_slab's_middle_in_r²SCAN": 2.2, "change_of_the_vacuum_level_from_the_clean_face's_in_r²SCAN_eV": 0.16}, "lines": [{"line": "Hf 4f7/2", "atom": "Hf1", "which_is": "Hf in Br2H2HfN, bonded to N and 2 Br, and to 2 O of the surface", "atoms_like_it_with_itself": 1, "bond_lengths_ang": {"N": [2.05], "Br": [2.49, 2.55], "surface O": [1.93, 2.37]}, "height_over_the_clean_face's_outermost_heavy_atom_ang": 1.3, "binding_energy_eV": {"r²SCAN": 22.89, "HSE06": 22.9, "PBEsol": 22.51}, "shifts": [{"from": "free HfBr4's Hf bonded to 4 Br", "eV": {"r²SCAN": -0.99, "HSE06": -0.98, "PBEsol": -0.98}, "initial-state_part_in_r²SCAN_eV": -0.71, "final-state_part_in_r²SCAN_eV": -0.28}], "in_r²SCAN": {"bader_charge_without_and_with_the_hole_e": [2.43, 2.45], "species'_gain_of_bader_electrons_with_the_hole": 0.29, "correction_for_the_hole's_images_already_included_eV": 2.23}}, {"line": "Br 3d5/2", "atom": "Br2", "which_is": "Br in Br2H2HfN, bonded to Hf", "atoms_like_it_with_itself": 2, "bond_lengths_ang": {"Hf": [2.49]}, "height_over_the_clean_face's_outermost_heavy_atom_ang": 2.9, "binding_energy_eV": {"r²SCAN": 74.98, "HSE06": 75.01, "PBEsol": 75.02}, "shifts": [{"from": "free HfBr4's Br bonded to Hf", "eV": {"r²SCAN": -1.2, "HSE06": -1.19, "PBEsol": -1.16}, "initial-state_part_in_r²SCAN_eV": -0.76, "final-state_part_in_r²SCAN_eV": -0.44}], "in_r²SCAN": {"bader_charge_without_and_with_the_hole_e": [-0.58, 0.14], "species'_gain_of_bader_electrons_with_the_hole": 0.14, "range_of_the_like_atoms'_initial-state_shifts_from_this_one_eV": [0.0, 0.23], "correction_for_the_hole's_images_already_included_eV": 2.3}}, {"line": "N 1s", "atom": "N3", "which_is": "N in Br2H2HfN, bonded to 2 H and Hf", "atoms_like_it_with_itself": 1, "bond_lengths_ang": {"H": [1.01, 1.01], "Hf": [2.05]}, "hydrogen_bonds": ["accepted from O, 1.83 Å from the H"], "height_over_the_clean_face's_outermost_heavy_atom_ang": 1.4, "binding_energy_eV": {"r²SCAN": 403.89, "HSE06": 403.93, "PBEsol": 403.92}, "shifts": [{"from": "free NH3's N bonded to 3 H", "eV": {"r²SCAN": -1.63, "HSE06": -1.59, "PBEsol": -1.59}, "initial-state_part_in_r²SCAN_eV": 0.66, "final-state_part_in_r²SCAN_eV": -2.29}], "in_r²SCAN": {"bader_charge_without_and_with_the_hole_e": [-1.41, -1.3], "species'_gain_of_bader_electrons_with_the_hole": 0.16, "correction_for_the_hole's_images_already_included_eV": 2.21}}, {"line": "O 1s", "atom": "O4", "which_is": "surface O bonded to H and Si, and to Hf of the species", "atoms_like_it_with_itself": 1, "bond_lengths_ang": {"H": [0.97], "Si": [1.67], "species Hf": [2.37]}, "height_over_the_clean_face's_outermost_heavy_atom_ang": 0.0, "binding_energy_eV": {"r²SCAN": 539.52, "HSE06": 539.53, "PBEsol": 539.41}, "shifts": [{"from": "the substrate's own line", "eV": {"r²SCAN": 1.55, "HSE06": 1.58, "PBEsol": 1.47}, "initial-state_part_in_r²SCAN_eV": 1.43, "final-state_part_in_r²SCAN_eV": 0.12}], "in_r²SCAN": {"bader_charge_without_and_with_the_hole_e": [-1.46, null], "correction_for_the_hole's_images_already_included_eV": 2.1}}, {"line": "O 1s", "atom": "O5", "which_is": "surface O bonded to Si, and to Hf of the species", "atoms_like_it_with_itself": 1, "bond_lengths_ang": {"Si": [1.61], "species Hf": [1.93]}, "height_over_the_clean_face's_outermost_heavy_atom_ang": -0.3, "binding_energy_eV": {"r²SCAN": 537.15, "HSE06": 537.13, "PBEsol": 537.17}, "shifts": [{"from": "the substrate's own line", "eV": {"r²SCAN": -0.83, "HSE06": -0.82, "PBEsol": -0.77}, "initial-state_part_in_r²SCAN_eV": -0.15, "final-state_part_in_r²SCAN_eV": -0.68}], "in_r²SCAN": {"bader_charge_without_and_with_the_hole_e": [-1.44, -0.83], "correction_for_the_hole's_images_already_included_eV": 2.1}}], "agreement_of_the_functionals": {"shifts_whose_sign_they_agree_on": 5, "shifts_whose_sign_they_disagree_on": 0, "their_mean_span": "0.05 eV, or 4% of the shifts' mean size"}, "clean_face's_top_atoms'_binding_energies_in_r²SCAN_eV": ["O bonded to H and Si, 0.3 Å deep: 538.52", "O bonded to 2 Si, 1.3 Å deep: 538.13", "O bonded to 2 Si, 1.9 Å deep: 538.04", "O bonded to 2 Si, 2.9 Å deep: 537.98"], "structure": {"about": "In Å, with z along the outward normal. The atoms with lines are numbered, and the rest of the species and the slab's nearest atoms follow.", "cell_ang": [[12.857, 0.0, 0.0], [-2.052, 12.692, 0.0], [0.0, 0.0, 22.0]], "atoms": ["Hf1 0.00 0.00 0.00", "Br2 -1.86 0.16 1.64", "N3 0.46 1.99 0.17", "O4 2.02 0.02 -1.24", "O5 -0.98 -0.39 -1.61", "Br 1.28 -1.91 1.11", "H 0.22 2.49 1.02", "H 1.27 2.43 -0.25", "H 2.56 -0.73 -0.95", "Si -1.35 -0.98 -3.07", "Si 2.40 0.69 -2.72", "H -0.93 2.76 -0.73", "O 1.08 1.54 -3.05", "O -0.54 -2.37 -3.25", "O -0.87 0.11 -4.17", "O 2.63 -0.49 -3.78", "H 1.97 -3.57 -0.89", "O 3.69 1.66 -2.60", "O -2.91 -1.34 -3.29", "O -1.67 3.21 -1.21", "Si -0.11 1.53 -4.16", "O 2.49 -3.37 -1.67"]}, "run_times": ["the ground state of a slab in VASP, in PBEsol and then r²SCAN and then HSE06, with its answer to a field (117 atoms): 1,497 s on 16 vCPUs (AMD EPYC).", "a core hole of a slab in VASP, in PBEsol and then r²SCAN and then HSE06, 5 runs (117 atoms): 832 to 1,168 s each on 16 vCPUs (AMD EPYC, Intel Xeon)."]}